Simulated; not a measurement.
{"material": "amorphous Hf₇₈Sc₂₂ oxide", "nominal_atomic_percent": {"Hf": 26.99, "O": 65.4, "Sc": 7.61}, "how_its_cells_were_made": "The learned potential PET-MAD-S 1.6 cooled 6 melts of about 103 atoms (starting temperature 4200 to 4500 K) at 91 to 300 K/ps, with its pressure corrected to DFT's, to 45% of their starting temperature, and then to 300 K in a few ps. VASP, in r²SCAN+rVV10 without spin, then relaxed each glass's atoms and volume at 0 K. Springs kept the hot anions from pairing. So fast a quench leaves more disorder than a real glass has, and the composition may really crystallise or unmix.", "cell": "Number 3 of 6. One cell's values scatter about the glass's.", "atoms_in_the_cell": {"Hf": 28, "O": 68, "Sc": 8}, "structure": {"method": "A learned potential's quench, last relaxed in r²SCAN+rVV10 by our DFT code.", "cubic_cell_side_angstrom": 10.789, "positions_angstrom": {"Hf": [[0.84, 7.47, 10.27], [10.58, 4.54, 8.91], [8.06, 6.05, 6.29], [2.73, 8.74, 5.23], [6.42, 3.27, 5.45], [8.27, 2.65, 10.25], [2.49, 6.62, 7.6], [8.92, 3.9, 3.11], [9.13, 9.86, 3.95], [9.36, 7.09, 2.12], [3.59, 5.58, 10.59], [8.36, 7.78, 9.58], [6.61, 8.96, 2.06], [0.96, 2.34, 0.65], [5.77, 8.39, 7.44], [3.88, 0.58, 3.72], [2.89, 3.41, 8.09], [0.46, 5.46, 5.31], [3.21, 9.6, 9.95], [8.1, 0.11, 7.42], [9.92, 2.62, 6.7], [0.87, 2.13, 3.9], [5.92, 4.79, 8.58], [3.6, 8.25, 2.11], [4.14, 2.48, 0.44], [6.87, 1.46, 2.16], [4.86, 0.88, 6.87], [6.07, 0.05, 9.95]], "O": [[5.38, 1.5, 5.0], [2.54, 3.74, 1.35], [2.87, 2.27, 4.29], [4.53, 9.91, 8.44], [9.03, 3.2, 8.49], [5.4, 6.25, 10.12], [0.1, 3.33, 2.34], [1.73, 5.25, 9.54], [5.08, 4.53, 4.49], [3.73, 10.46, 5.56], [4.7, 8.89, 0.51], [10.44, 8.72, 2.81], [6.35, 1.1, 8.24], [8.32, 0.66, 9.6], [10.48, 0.52, 3.45], [6.44, 7.24, 5.78], [6.81, 9.11, 9.12], [4.15, 0.54, 10.62], [10.21, 3.47, 4.76], [9.64, 6.25, 9.45], [0.02, 0.59, 0.52], [2.36, 2.36, 10.05], [1.92, 4.84, 6.77], [2.92, 7.51, 9.58], [1.5, 7.16, 5.75], [9.21, 9.11, 8.26], [10.12, 0.74, 7.79], [10.32, 5.76, 3.41], [3.84, 7.94, 6.81], [4.05, 5.45, 8.08], [4.37, 3.74, 9.67], [7.13, 4.39, 7.03], [1.43, 10.11, 9.1], [2.47, 9.63, 3.35], [1.95, 4.76, 3.95], [1.97, 8.94, 0.79], [8.0, 8.15, 3.32], [9.71, 7.01, 5.7], [6.25, 1.99, 0.15], [7.49, 10.68, 3.27], [7.74, 4.99, 4.65], [7.35, 2.72, 3.68], [8.21, 5.34, 1.95], [7.04, 10.49, 0.88], [0.85, 2.95, 8.03], [8.11, 1.81, 6.24], [0.68, 1.6, 5.78], [1.2, 9.69, 6.17], [9.12, 9.84, 5.86], [6.41, 9.98, 6.53], [9.96, 4.81, 6.86], [0.11, 6.38, 0.98], [7.15, 4.35, 10.12], [7.14, 6.75, 8.14], [2.78, 6.46, 1.42], [3.75, 7.41, 4.03], [10.27, 3.44, 10.59], [0.72, 7.44, 8.23], [7.74, 7.59, 0.72], [3.08, 1.47, 7.58], [4.98, 9.79, 2.93], [10.05, 8.67, 10.64], [1.98, 1.19, 2.18], [4.95, 3.09, 7.1], [4.81, 1.94, 2.4], [5.59, 7.11, 2.28], [4.88, 4.48, 1.35], [8.47, 2.5, 1.51]], "Sc": [[3.69, 3.82, 3.26], [1.19, 5.17, 2.16], [5.51, 6.47, 4.21], [1.33, 0.53, 7.34], [10.52, 8.49, 6.76], [0.85, 10.22, 2.03], [10.2, 10.48, 9.64], [6.48, 5.64, 0.92]]}}, "density": {"method": "The volume that VASP's r²SCAN+rVV10 gave after the learned potential's quench.", "known_error": "It was 4% from the measured density (root mean square) in 45 oxide glasses and dense films.", "g_per_cm3": 8.52}, "thermal_conductivity": {"method": "Calculated by the harmonic theory of Allen and Feldman, in r²SCAN+rVV10 without spin, by our plane-wave PAW DFT code. That relaxed the cell's atoms again at its volume, to 0.003 eV/Å, and found its force constants by perturbation theory, at 500 eV and Γ. They were interpolated to 4×4×4 wavevectors, with the long-ranged forces of the Born charges. A mode's diffusivity sums its couplings to the others by the heat flux, and we gave that sum's delta function a Gaussian's standard deviation of 1.1 meV, which is four spacings of the lower half of the modes. The modes have Bose–Einstein statistics, and the structure is frozen at every temperature. Anharmonicity, the long free paths of sound waves, any electrons' heat and a film's interfaces are left out.", "known_error": "It usually reads low, and it failed its check on films. For about 55 bulk oxide glasses at room temperature, it gave a median 0.8 of the measured value, and 0.65 to 1.1 for eight in ten. About a quarter of those were measured as diffusivities, which we multiplied by our own heat capacities. For 19 oxide and nitride films the median was 0.8 too, but that range was 0.5 to 1.6, and it predicted the changes between one laboratory's films no better than assuming none. In–Zn and In–Ga–Zn oxides read 0.45 to 0.75, and no oxide of Hf or Zr could be checked. Other temperatures are nearly unchecked, and the cold values can be much lower still, as Si₃N₄'s was at 100 K.", "at_300_k_w_per_m_k": 0.879, "along_x_y_and_z_at_300_k_w_per_m_k": [0.897, 0.864, 0.876], "by_temperature_w_per_m_k": {"100 K": 0.424, "150 K": 0.593, "200 K": 0.721, "250 K": 0.813, "300 K": 0.879, "400 K": 0.961, "500 K": 1.01, "600 K": 1.03}}, "dielectric_response": {"method": "Perturbation theory in r²SCAN+rVV10 by our DFT code, on a shifted 2×2×2 mesh, with the ions' part from the harmonic modes at Γ. One soft mode can dominate that part in a cell.", "known_error": "These weren't themselves checked against measurements. In 356 oxide cells both constants were a median 2% above those of a method in VASP, whose static constant erred by about 25% against measured oxides. That one was 1.6 to 1.8 times too high for five of nine films with much La or Zr, and only 0.4 to 0.6 of the four highest measured constants, those of Nb₂O₅, SrTa₂O₆, LaLuO₃ and a bismuth borate.", "electronic_dielectric_constant": 4.41, "static_dielectric_constant": 21.5, "mean_born_charges_e": {"Hf": 4.97, "O": -2.5, "Sc": 3.84}}, "notes_on_the_results": {"remarks": ["1 of the 6 melts showed Bragg peaks at first, and ended amorphous only when cooled again, faster."]}, "run_times": ["r²SCAN+rVV10 relaxation, perturbation theory with a field and Allen–Feldman sums in our DFT code (104 atoms): 1,024 s on 16 vCPUs (AMD EPYC)."]}